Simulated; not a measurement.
{"formula": "Ni2Pd5Pt2", "space_group": "C2/m", "property": "relaxed structure and formation energy", "method": {"name": "r²SCAN", "program": "dft", "known_error": "On magnetic metals in our tests, it missed measured formation enthalpies by 0.08 eV per atom and volumes by 2% on average. Its competing phases and elements may have used any of our builds. Put on one zero, their energies agreed within 0.13 meV per atom in nine of ten, but about one magnetic run in fifty ended in another state."}, "notes": ["A learned potential took the relaxation's first steps, and DFT finished it. No distortion of lower symmetry was looked for, except any that an order of spins or orbitals brings, so the crystal may be unstable against one.", "The values with spin–orbit coupling rest on a further run, with no atom moved and the spins started along c. All the others leave it out.", "The hull is built from a list of measured and predicted phases of these elements, in the same method. Most of those were relaxed by a learned potential and then loosely by DFT, which in a few left the potential's cell as it was.", "In our tests the cohesive energies of 22 transition metals missed by 0.4 eV per atom on average, and a compound carries its elements' errors in proportion.", "The states at the Fermi level are averaged over about 0.1 eV.", "A label such as Pd1 counts that element's sites, in the structure's order.", "The formation energy is relative to ferromagnetic fcc Ni, fcc Pd (ferromagnetic in r²SCAN, unlike the real metal; the moments lower that metal by about 10 meV per Pd atom) and fcc Pt.", "Our list of phases has no other structure of this formula, so none was compared.", "r²SCAN can give a metal moments that are too large, or that the real one lacks, and can choose the wrong order."], "values": {"formation_energy_eV_per_atom": -0.019, "energy_above_hull_meV_per_atom": 46, "cohesive_energy_eV_per_atom": 4.59, "band_gap_eV": 0.0, "states_at_fermi_level_per_eV_per_atom": 1.05, "unenhanced_sommerfeld_coefficient_mJ_per_K2_per_mol_of_atoms": 2.46, "density_g_per_cm3": 13.44, "volume_Å3_per_atom": 14.27, "magnetic_order": "ferromagnetic", "kind_of_order_is_decided_in_this_method": true, "net_moment_μB_per_formula_unit": 4.35, "formation_energy_with_spin_orbit_eV_per_atom": -0.016, "band_gap_with_spin_orbit_eV": 0.0, "states_at_fermi_level_with_spin_orbit_per_eV_per_atom": 1.11, "dimensions_of_bonding": 3, "is_polar": false, "nearest_neighbours_Å": {"Ni–Pd": 2.67, "Ni–Pt": 2.68, "Pd–Pd": 2.7, "Pd–Pt": 2.7}, "neighbours": {"Ni": "9 Pd at 2.67 to 2.74 Å and 3 Pt (1 at 2.68 and 2 at 2.72 Å) [cuboctahedron]", "Pd1": "2 Pt at 2.70 Å, 6 Pd (4 at 2.71 and 2 at 2.72 Å) and 4 Ni at 2.73 Å [cuboctahedron]", "Pd2": "4 Pd (2 at 2.70 and 2 at 2.74 Å), 5 Pt (1 at 2.71, 2 at 2.73 and 2 at 2.77 Å) and 3 Ni (1 at 2.72 and 2 at 2.73 Å) [cuboctahedron]", "Pd3": "4 Ni (1 at 2.67, 1 at 2.72 and 2 at 2.74 Å), 2 Pt at 2.70 Å and 6 Pd (2 at 2.71, 1 at 2.72 and 3 at 2.74 Å) [cuboctahedron]", "Pt": "3 Ni (1 at 2.68 and 2 at 2.72 Å), 8 Pd at 2.70 to 2.77 Å and 1 Pt at 2.78 Å [cuboctahedron]"}, "shortest_distances_of_other_pairs_Å": {"Ni–Ni": 3.84}, "lowest_mixture_of_other_formulas": [{"formula": "NiPd2Pt", "space_group": "P4mm", "share_of_atoms": 0.889, "formation_energy_eV_per_atom": -0.073, "structure_is_by_analogy": true}, {"formula": "Pd", "share_of_atoms": 0.111}], "energy_above_that_mixture_meV_per_atom": 46}, "structure": {"cell": {"a": 8.533, "b": 3.878, "c": 8.18, "beta": 108.34}, "sites": [["Ni", "4i", 0.3345, 0, 0.7779], ["Pd", "2a", 0, 0, 0], ["Pd", "4i", 0.3309, 0, 0.4439], ["Pd", "4i", 0.3355, 0, 0.1104], ["Pt", "4i", 0.0036, 0, 0.6713]], "relaxed_in": "r²SCAN", "before_relaxation": {"source": "a calculated one from the Alexandria database", "space_group": "C2/m", "cell": {"a": 8.667, "b": 3.893, "c": 8.232, "beta": 108.44}, "sites": [["Ni", "4i", 0.3338, 0, 0.7764], ["Pd", "2a", 0, 0, 0], ["Pd", "4i", 0.3309, 0, 0.4431], ["Pd", "4i", 0.3336, 0, 0.1099], ["Pt", "4i", 0.0013, 0, 0.671]]}}, "run_times": {"relaxation_and_ground_state": ["The learned potential PET-OMat, first guess at the structure, which DFT may not use (9 atoms): 9 s on 4 vCPUs (AMD EPYC).", "r²SCAN single point, 5 runs (9 atoms): from 13 s (72 k-points, spin-polarised) to 46 s (240 k-points, spin-polarised, light settings) on 4 vCPUs (AMD EPYC), summing to 2.4 min.", "r²SCAN single point, 17 runs (spin-polarised): from 12 s (9 atoms, 384 k-points, light settings) to 2.2 min (36 atoms, 96 k-points, light settings) on 16 vCPUs (AMD EPYC), summing to 11 min.", "r²SCAN relaxation, 2 runs (spin-polarised, 5 steps): 23 s (9 atoms, 300 k-points) and 47 s (18 atoms, 150 k-points) on 16 vCPUs (AMD EPYC).", "r²SCAN single point with band energies, 2 runs (9 atoms, 675 k-points, bands at 274 k-points, spin-polarised): 42 to 57 s each on 16 vCPUs (AMD EPYC).", "r²SCAN single point with density of states (9 atoms, 144 k-points, 1,152-point k-mesh for the density of states, spin-polarised): 28 s on 16 vCPUs (AMD EPYC).", "r²SCAN+SOC single point with density of states (9 atoms, 144 k-points, 1,152-point k-mesh for the density of states): 84 s on 16 vCPUs (AMD EPYC).", "Together these used 4.3 vCPU-hours."]}}